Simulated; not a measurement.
{"formula": "Ca3GaAlSi2", "space_group": "Imm2", "property": "Bader charges", "method": {"name": "r²SCAN, with Bader's analysis of the density", "program": "our DFT code", "known_error": "In our tests on over 100 crystals, our DFT code's and VASP's mean charges of an element differed by 0.01 e in the median, and by about 0.3 e at most, in perchlorates, where our DFT code's match a calculation with all the electrons."}, "notes": ["Sites are numbered by element in the order of the structure's list, and are given only where an element's atoms differ by 0.05 e or more.", "A Bader charge is not an oxidation state: in a salt it's usually smaller, and in an alloy it also counts how the atoms share the space.", "Our own script averages the atoms' charges, and gives any maximum of the density on a bond between two like atoms of a non-metal or metalloid to those atoms.", "Electrons between the atoms, as in an electride, count as an atom's unless the density has a maximum there."], "structure": {"cell": {"a": 4.06, "b": 4.52, "c": 18.281}, "sites": [["Ca", "2a", 0, 0, 0], ["Ca", "2a", 0, 0, 0.3707], ["Ca", "2b", 0, 0.5, 0.6812], ["Ga", "2b", 0, 0.5, 0.117], ["Al", "2b", 0, 0.5, 0.2514], ["Si", "2a", 0, 0, 0.5416], ["Si", "2a", 0, 0, 0.8274]], "relaxed_in": "r²SCAN", "starting_structure": "a calculated one from the Open Quantum Materials Database"}, "values": {"mean_charges_e": {"Ca": 1.37, "Ga": -1.18, "Al": 0.99, "Si": -1.96}, "charges_of_unlike_sites_e": {"Si1": -1.44, "Si2": -2.48}, "mean_basin_volumes_Å3": {"Ca": 15.3, "Ga": 28.3, "Al": 15.8, "Si": 38.9}}, "ground_state": {"method": "r²SCAN", "program": "our DFT code", "energy_above_hull_meV_per_atom": 0, "magnetic_order": "none"}, "run_times": {"this_property": ["Our DFT code, r²SCAN single point with Bader charges (7 atoms, 512 k-points): 25 s on 4 vCPUs (AMD EPYC)."]}}